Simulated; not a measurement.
{"formula": "Mg3V2O8", "space_group": "R-3m", "property": "point defect", "of": {"defect": "Tm on Mg's site"}, "method": {"name": "r²SCAN supercell at one k-point, searched from several starting structures in PBEsol, relaxed in VASP, given its energies by single points in our DFT code, corrected for its size, and set against HSE06's band edges, with the 4f electrons of Tm held in the core, as many as Tm³⁺ has", "program": "VASP 6.6.1 for the supercells' structures, with our DFT code for their energies, our DFT code for the band edges and the permittivity, and pydefect 0.10.1 for the correction", "known_error": "This sort of defect wasn't checked systematically, but donors' levels deeper than 0.1 eV were 0.4 eV from measured ones on average, and anion vacancies' 0.6 eV; any level at which the 4f shell of Tm gains or loses an electron is missing, and so is any charge that needs one; formation energies were 0.5 eV off for Schottky and Frenkel pairs, nearly all in halides, and a like calculation of neutral oxygen vacancies was 0.8 eV off. All those tests but the oxygen vacancies' had VASP's energies for the supercells, and not our DFT code's. The cells weren't relaxed again in our DFT code, which would usually change the energies only slightly. A capture's relaxation and emission peak are more sensitive to that."}, "notes": ["Charges from +1 to −1 were calculated, in a supercell of 78 atoms whose images lie 9.8 Å apart. There, at one mean-value k-point, away from Γ, VASP relaxed eleven defect structures with PBEsol, and then, with r²SCAN, the best at each charge that the defect held. A relaxation stops, often at its first step in the second functional, once it is predicted to gain under 4 meV more in the first or 8 meV in the second, and that gain is counted. One that runs out of steps may have up to 50 meV left. The size correction (after Kumagai and Oba) uses a static permittivity of 8.4 to 9.3 by axis.", "Only the nearest neighbours are listed, so longer bonds may be left out. In such a compound of V, HSE06's gap may be too wide as well as too narrow, and the levels' depths err with it. The edges' error also passes into the formation energies of charged states, and of those with a shallow or localised carrier.", "The remaining notes are on the crystal's structure and ground state.", "In our tests on thirteen oxides of pentavalent V, the gap in r²SCAN was from 13% narrower than the measured one to 30% wider, and more often wider."], "caution": "Some of these results are doubtful; see the notes after them.", "values": {"host_band_gap_eV": 4.98, "stable_charges": [1, 0], "further_charges_may_be_stable": true, "transition_levels": [{"charges": "+1/0", "above_valence_band_eV": 4.09, "below_conduction_band_eV": 0.89}], "formation_energy_with_fermi_level_at_valence_band_top_eV": {"+1": -1.89, "0": 2.2}, "formation_energy_with_fermi_level_in_mid_gap_eV": 0.6, "growth_for_these_energies": {"favours_the_defect": "most", "chemical_potentials_from_elements_at_0_K_eV": {"Tm": -6.7, "Mg": -3.38}, "in_equilibrium_with": ["solid MgO from the Materials Project", "solid MgVO₃ from the Materials Project", "solid TmVO₄ from the Materials Project"]}, "unpaired_electrons_outside_4f_shells": {"+1": 0, "0": 1}, "capture_of_a_carrier": {"charge_before": 0, "captures": "hole", "zero_phonon_line_eV": 4.09, "relaxation_energy_eV": 0.4, "mean_phonon_energy_meV": 92, "huang_rhys_factor": null, "classical_barrier_to_nonradiative_capture_eV": null, "emission_peak_if_radiative_eV": 3.69, "emission_width_at_300_K_eV": 0.46}}, "structure": {"cell": {"a": 5.992, "c": 13.728}, "sites": [["Mg", "9d", 0.5, 0, 0.5], ["V", "6c", 0, 0, 0.3759], ["O", "6c", 0, 0, 0.2445], ["O", "18h", 0.154, 0.846, 0.5824]], "relaxed_in": "r²SCAN", "starting_structure": "a calculated one from the Materials Project"}, "ground_state": {"method": "r²SCAN", "program": "our DFT code", "energy_above_hull_meV_per_atom": 19, "magnetic_order": "none"}, "notes_on_the_results": {"notes": ["Aligned by the mean electrostatic potential, HSE06's valence-band top lies 0.74 eV below r²SCAN's, and its conduction-band bottom 0.54 eV above r²SCAN's, whose gap is 3.69 eV with the supercell's settings. Unless it is said below, a deep level stays put while those edges move, so its depth changes by that edge's shift.", "The formation energies and levels are from single points in our DFT code with r²SCAN, at the same k-point, on the structures that VASP relaxed: the perfect cell's and the defect's at charges of +1, 0 and −1. The elements' energies are our DFT code's too, as the chemical potentials are. The structures, the spins, the orbitals that decide which states count and the relaxation that follows a capture are VASP's. So are r²SCAN's own gap and band edges above, and the energy by which the perfect crystal traps a carrier, which therefore compares only roughly with the energies here. Our DFT code holds the 4f electrons of Tm in the core too, with an f projector that was set by agreement with VASP.", "At a charge of +1, it has 6 O at 2.15 to 2.20 Å, where Mg had 6 O at 2.03 to 2.13 Å. At a charge of 0, with one unpaired electron and 74% of the atoms' spin on four V, it has 6 O at 2.17 to 2.20 Å, where Mg had 6 O at 2.03 to 2.13 Å.", "At a charge of 0 the defect can capture a hole from the valence-band top, which frees 4.09 eV. The atoms then move, by 0.5 amu^½ Å in mass-weighted distance, and give 0.40 eV to phonons, so the emission peaks at 3.69 eV. Of that relaxation, 0.29 eV is the correction for the cell's size, mostly for the ions' polarisation beyond it. The motion and its forces are only those within the cell. By the forces that set off that motion, the phonons' mean energy is 92 meV. That makes the band 0.45 eV wide at half its height in the cold, and 0.46 eV at 300 K. The classical barrier to capture and the Huang–Rhys factor are too sensitive to the small forces that were left on the initial structure to be given. Any error in HSE06's gap passes into these energies. Stiff modes rule the phonons' mean energy, so a Huang–Rhys factor made from it would be a lower bound. This isn't the light of a transition within Tm's own d or f shells, which wasn't calculated. The hole is taken from its band's edge, though by this method it first traps itself in this crystal, by 0.52 eV, which would lower the zero-phonon line by as much. In our tests in GaN, this method's emission peaks were 0.15 to 0.9 eV too low.", "The 4f electrons of Tm are held in the core, so any band edge, level or trapping that they would bring is left out. At a charge of −1 the extra electrons spread widely from each of the search's usual starting structures that settled in PBEsol, whose conduction band lies too low. A DX centre isn't ruled out.", "These further numbers aren't settled. A state at a charge of −1 isn't counted, since a carrier is too loosely held for this method to be trusted on its energy. If it is counted, then by r²SCAN's own states, at +1, 0 and −1, (0/−1) lies 0.00 eV below the conduction-band bottom. A carrier in a wide orbital is counted from its band edge there, and moves with it from r²SCAN to HSE06. The energy of so spread an electron depends on the cell. At its one k-point, the perfect crystal's lowest empty level lies 0.00 eV above the conduction-band bottom.", "O₂ is taken as no richer than at 1000 K and 1 bar, and all else is at 0 K. With the Fermi level less than 1.89 eV above the valence-band top its energy is below zero, so it would form until it had pushed the Fermi level back.", "The remaining notes are on the crystal's structure and ground state.", "The crystal lies 19 meV per atom above another structure of this formula, one from the Materials Project in space group Cmce."]}, "run_times": {"this_property": ["Our DFT code, r²SCAN single point (13 atoms, 4×4×4 k-mesh): 5 s on 4 vCPUs (AMD EPYC).", "Our DFT code, HSE06 single point with band energies (13 atoms, 50 k-points, bands at 4 k-points): 32 s on 16 vCPUs (AMD EPYC).", "Our DFT code, r²SCAN single point with band energies (13 atoms, 5×5×5 k-mesh, bands at 4 k-points): 6 s on 4 vCPUs (AMD EPYC).", "Our DFT code, r²SCAN DFPT Γ-point phonons, permittivity and Born charges with their ground state (13 atoms, 4×4×4 k-mesh, further k-points of its own for the field's response): 18 s on 16 vCPUs (AMD EPYC).", "pydefect, finite-size charge corrections, 13 runs: 2 to 3 s each on 4 vCPUs, summing to 32 s.", "Our DFT code, r²SCAN single point, 3 runs (78 atoms, 1 k-point): from 12 s (charged cell) to 26 s (spin-polarised, charged cell) on 16 vCPUs (Intel Xeon), summing to 59 s.", "Our DFT code, r²SCAN single point (78 atoms, 1 k-point): 12 s on 4 vCPUs (Intel Xeon).", "Its runs, timed or not, include those on the perfect crystal, and any on an element, but not those behind its hull of competing phases."]}}